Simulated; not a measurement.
{"formula": "BaSrAg2As2", "space_group": "P-3m1", "property": "electronic permittivity and Born charges", "method": {"name": "HSE06 perturbation theory, with the ions held, on the structure from r²SCAN+rVV10", "program": "dft", "known_error": "In our tests of HSE06 on 19 crystals without moments, the electronic permittivity was typically 2% from the measured one, and at worst 35% too low."}, "notes": ["The indices and the reflectance, at normal incidence, hold well below the gap and above the vibrations, and the polarisability is by Clausius and Mossotti's relation. A single permittivity is a mean over directions, and the single index and the reflectance follow from the mean electronic permittivity. The principal indices are listed lowest first, and the birefringence is their spread.", "Tensors have x along a and y in the plane of a and b, and a Born tensor is that of the atom at its site's listed position, with a row for each direction of the field.", "The structure's stability wasn't tested in HSE06."], "caution": "Some of these results are doubtful; see the notes after them.", "values": {"electronic_permittivity": 11.4, "refractive_index": 3.38, "principal_refractive_indices": [2.909, 3.595, 3.595], "birefringence": 0.686, "reflectance_below_the_gap": 0.296, "electronic_polarisability_Å3_per_formula_unit": 28.7, "electronic_permittivity_tensor": [[12.9, 0, 0], [0, 12.9, 0], [0, 0, 8.46]], "born_charges_e": [{"site": "Ba", "mean": 2.69, "tensor": [[2.41, 0, 0], [0, 2.41, 0], [0, 0, 3.25]]}, {"site": "Sr", "mean": 2.43, "tensor": [[2.34, 0, 0], [0, 2.34, 0], [0, 0, 2.61]]}, {"site": "Ag", "mean": 0.73, "tensor": [[1.1, 0, 0], [0, 1.1, 0], [0, 0, -0.02]]}, {"site": "As", "mean": -3.29, "tensor": [[-3.48, 0, 0], [0, -3.48, 0], [0, 0, -2.91]]}]}, "structure": {"cell": {"a": 4.565, "c": 8.581}, "sites": [["Ba", "1a", 0, 0, 0], ["Sr", "1b", 0, 0, 0.5], ["Ag", "2d", "1/3", "2/3", 0.2671], ["As", "2d", "1/3", "2/3", 0.7402]], "relaxed_in": "r²SCAN+rVV10", "starting_structure": "a calculated one from the Open Quantum Materials Database"}, "ground_state": {"method": "r²SCAN+rVV10", "program": "dft", "energy_above_hull_meV_per_atom": 0, "magnetic_order": "none"}, "notes_on_the_results": {"notes": ["The DFT code puts the error of ε∞ from its k-points at 0.53, or 4.6% of its mean, which is within the 5% that we allow.", "Where the gap without exact exchange is narrow or closed, as it is here, HSE06's electronic permittivity can be far off.", "The remaining notes are on the crystal's structure and ground state.", "In r²SCAN+rVV10, a gap as narrow as this crystal's is often half the real one, or less."]}, "run_times": {"this_property": ["HSE06 single point (6 atoms, 75 k-points): 9 s on 16 vCPUs (Intel Xeon).", "HSE06 DFPT permittivity and Born charges with their ground state (6 atoms, 75 k-points, 576-point k-mesh for the field's response in a reduced basis, 18-point k-mesh for the exact exchange in that response): 17 min on 32 vCPUs (Intel Xeon).", "Together these used 9.2 vCPU-hours."]}}